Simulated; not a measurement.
{"material": "amorphous Hf₇₈Ba₁₁Si₁₁ oxide", "family": "optical oxide films and glasses", "design": {"base": "Hf", "second": "Si", "second_percent": 11, "third": "Ba", "third_percent": 11, "fourth": null, "fourth_percent": 0}, "nominal_atomic_percent": {"Ba": 3.81, "Hf": 26.99, "O": 65.4, "Si": 3.81}, "method": "The learned potential PET-MAD-S 1.6 cooled 6 melts of about 100 atoms (starting temperature 4300 to 4500 K) at 95 to 99 K/ps, with its pressure corrected to DFT's, to 45% of their starting temperature, and then to 300 K in a few ps. r²SCAN+rVV10 then relaxed each glass's atoms and volume at 0 K. Springs kept the hot anions from pairing. So fast a quench leaves more disorder than a real glass has, and the composition may really crystallise or unmix. VASP then calculated the cells in r²SCAN+rVV10 at one k-point, without spin. A cell counts as relaxed if no force is over 0.15 eV/Å. A learned potential proposes how the ions follow a strain or a field, and directions in which it slides are pinned. That can leave one cell's modulus a fifth too high. The moduli are Voigt's averages, an upper bound. Neighbours are counted within 1.32 times the cation's usual distance to its three nearest anions, and their means are over the cations. The mean bond length averages each kind of bond's median. The formation energy is from the elements' crystals and molecules, whose runs had their own cutoff and k-meshes, with no correction. The electrons' responses are plain r²SCAN's. The spectrum is of independent electrons on a finer mesh, with the empty bands raised by HSE06's shift. Tauc's line is fitted where α is 30,000 to 200,000 per cm, and no gap is given where it ends well below the cells' lowest transitions. The index is at 633 nm, from ε∞ in a finite field, with that spectrum's dispersion.", "check_against_measurements": {"summary": "Against measurements on dense films and bulk glasses of oxides and oxynitrides, this method's mean error, and its root-mean-square error in a change, were: density 1% low and 5% (45 cases); Young's modulus 18% low and 21% (29 cases); index 1% high and 3% (34 cases); dielectric constant κ 3% low and 37% (76 cases); Tauc gap 13% low and 23% (31 cases, and 1 with no value). Over amorphous materials of all sorts, they were 1% high and 2% for 50 bond lengths, and 1% high and 13% for 53 coordination numbers. No formation energy or thermal conductivity was compared.", "properties": {"density": {"bar": "met", "least_change_taken_as_resolved": "12%"}, "Young's modulus": {"bar": "missed, with an error in a change of 21% (23% among films), against a bar of 11% and 64% for predicting no change", "least_change_taken_as_resolved": "26%"}, "refractive index": {"bar": "missed, with an error in a change of 4.1% among films, against a bar of 3.5% and 19% for predicting no change", "least_change_taken_as_resolved": "7%"}, "dielectric constant κ": {"bar": "missed, with an error in a change of 37% (45% among films), against a bar of 15% and 90% for predicting no change", "least_change_taken_as_resolved": "57%"}, "Tauc gap": {"bar": "missed, with an error in a change of 23%, against a bar of 9% and 39% for predicting no change", "least_change_taken_as_resolved": "26%"}, "mean bond length": {"bar": "missed, with an error in a change of 2.7% among films, against a bar of 2% and 22% for predicting no change", "least_change_taken_as_resolved": "4%"}, "mean coordination number": {"bar": "missed, with an error in a change of 13% (15% among films), against a bar of 10% and 69% for predicting no change", "least_change_taken_as_resolved": "17%"}}}, "density_g_per_cm3": {"mean": 7.996, "standard_error": 0.093, "cells": 6}, "youngs_modulus_gpa": {"mean": 116.251, "standard_error": 2.845, "cells": 5}, "refractive_index": {"mean": 1.964, "standard_error": 0.013, "cells": 4}, "static_dielectric_constant": {"mean": 15.973, "standard_error": 0.898, "cells": 4}, "tauc_gap_ev": {"mean": 5.638, "standard_error": 0.047, "cells": 4}, "mean_coordination": {"mean": 6.293, "standard_error": 0.104, "cells": 6}, "mean_bond_length_angstrom": {"mean": 2.189, "standard_error": 0.015, "cells": 6}, "formation_energy_ev_per_atom": {"mean": -3.609, "standard_error": 0.009, "cells": 6}, "reuss_lower_bound_on_youngs_modulus_gpa": 105.151, "neighbours": {"Ba": {"O": {"number": 8.826, "median_distance_angstrom": 2.87}}, "Hf": {"O": {"number": 6.259, "median_distance_angstrom": 2.103}}, "O": {"Ba": {"number": 0.517, "median_distance_angstrom": 2.87}, "Hf": {"number": 2.58, "median_distance_angstrom": 2.103}, "Si": {"number": 0.234, "median_distance_angstrom": 1.631}}, "Si": {"O": {"number": 4.0, "median_distance_angstrom": 1.631}}}, "spectrum": {"note": "Near and below the gap it includes the defect states that so fast a quench leaves.", "photon_energy_ev": [4.6, 5.1, 5.6, 6.1, 6.6, 7.1, 7.6, 8.1, 8.6], "epsilon_2": [0.0, 0.007, 0.041, 0.285, 1.088, 2.378, 3.682, 4.469, 4.723]}, "notes_on_the_results": {"remarks": ["Cell 3 gave no elastic constants. They came out unstable, which this method's noise can cause.", "HSE06's highest filled and lowest empty levels at Γ, which may be a defect's, lie 5.19, 5.23, 5.70, 5.16 eV apart in the cells. It puts the six levels on each side of the gap 1.10 eV further apart, on average, than r²SCAN does.", "Tauc's line is fitted to the cells' mean r²SCAN spectrum of independent electrons, raised by that much, where α is 30,000 to 200,000 cm⁻¹. α first reaches 10,000 cm⁻¹ at 5.80 eV and 100,000 cm⁻¹ at 6.45 eV.", "The cells' own indices are 1.938, 1.959, 1.958, 2.000, and those cells' mean density is 7.936 g/cm³."]}, "run_times": ["melt and quench on the learned potential PET-MAD-S 1.6 (with VASP's single points, to correct its pressure), 6 runs (98 to 101 atoms): 4,189 to 13,715 s each on 4 vCPUs (AMD EPYC, Intel Xeon).", "r²SCAN+rVV10 relaxation in VASP, 6 runs (98 to 101 atoms): 394 to 1,651 s each on 16 vCPUs (AMD EPYC, Intel Xeon).", "r²SCAN response to a field in VASP, 4 runs (98 to 101 atoms): 1,567 to 3,409 s each on 16 vCPUs (AMD EPYC, Intel Xeon).", "r²SCAN+rVV10 force constants in VASP, 4 runs (98 to 101 atoms): 554 to 2,447 s each on 16 vCPUs (AMD EPYC, Intel Xeon).", "r²SCAN+rVV10 elastic constants in VASP, 5 runs (98 to 101 atoms): 842 to 4,617 s each on 16 vCPUs (AMD EPYC, Intel Xeon).", "HSE06 levels in VASP, 4 runs (98 to 101 atoms): 386 to 442 s each on 16 vCPUs (AMD EPYC).", "r²SCAN optical spectrum in VASP, 4 runs (98 to 101 atoms): 691 to 873 s each on 16 vCPUs (AMD EPYC).", "r²SCAN+rVV10 elastic constants in VASP, with no result: 931 s on 16 vCPUs (AMD EPYC)."]}